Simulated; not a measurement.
{"formula": "Li2Mg3PuO6", "space_group": "C2/m", "property": "relaxed structure and formation energy", "method": {"name": "r²SCAN", "program": "dft", "known_error": "On compounds of Pa to Cm in our tests, with or without rVV10, it missed over 50 measured formation enthalpies by 0.07 to 0.08 eV per atom and 147 volumes by 2.2% on average."}, "notes": ["A learned potential took the relaxation's first steps, and DFT finished it. No distortion of lower symmetry was looked for, except any that an order of spins or orbitals brings, so the crystal may be unstable against one.", "The values with spin–orbit coupling rest on a further run, with no atom moved and the spins started along c. All the others leave it out. With Pa to Cm we haven't tested the coupling's effect on the formation energy against measurement, and it can differ much between functionals and between programs.", "The hull is built from a list of measured and predicted phases of these elements, in the same method. Most of those were relaxed by a learned potential and then loosely by DFT, which in a few left the potential's cell as it was.", "In our tests the cohesive energies of Th to Cm missed by up to 1 eV per atom.", "The density takes Pu's mass number as 244.", "A label such as Mg1 counts that element's sites, in the structure's order.", "The formation energy is relative to bcc Li, hcp Mg, distorted δ-Pu (not its usual form, antiferromagnetic in r²SCAN, unlike the real metal) and O₂ molecules.", "Our list of phases has no other structure of this formula, so none was compared.", "A partly filled 5f shell has several states in r²SCAN, and a calculation can end in one that is up to 0.1 eV per atom above the lowest, with another gap and another ranking of the magnetic orders.", "The moments on plutonium are the spins alone, without the orbital moment, which opposes the spin and is usually as large or larger. The real moments on plutonium, and their order, may be quite different, or they may vanish.", "Plutonium has no stable isotope, so this crystal is radioactive.", "r²SCAN can choose the wrong magnetic order, or give one to a crystal that really has none."], "caution": "Some of these results are doubtful; see the notes after them.", "values": {"formation_energy_eV_per_atom": -2.815, "energy_above_hull_meV_per_atom": 62, "cohesive_energy_eV_per_atom": 5.2, "band_gap_eV": 1.17, "gap_is_direct": false, "least_direct_gap_eV": 1.24, "density_g_per_cm3": 5.75, "volume_Å3_per_atom": 10.27, "magnetic_order": "ferromagnetic", "kind_of_order_is_decided_in_this_method": false, "net_moment_μB_per_formula_unit": 4.0, "formation_energy_with_spin_orbit_eV_per_atom": -2.83, "band_gap_with_spin_orbit_eV": 1.17, "dimensions_of_bonding": 3, "is_polar": false, "nearest_neighbours_Å": {"Mg–O": 2.08, "Pu–O": 2.2, "Li–O": 2.21}, "neighbours": {"Li": "6 O (2 at 2.21, 2 at 2.23 and 2 at 2.26 Å) [LiO₆ octahedron, angles 86 to 95°]", "Mg1": "6 O at 2.12 Å [MgO₆ octahedron]", "Mg2": "6 O (2 at 2.08, 2 at 2.11 and 2 at 2.18 Å) [MgO₆ octahedron, angles 85 to 94°]", "Pu": "6 O (2 at 2.20 and 4 at 2.23 Å) [PuO₆ octahedron, angles 85 to 95°]", "O1": "3 Mg (1 at 2.12 and 2 at 2.18 Å), 1 Pu at 2.20 Å and 2 Li at 2.23 Å", "O2": "3 Mg (1 at 2.08, 1 at 2.11 and 1 at 2.12 Å), 2 Li at 2.21 and 2.26 Å and 1 Pu at 2.23 Å"}, "shortest_distances_of_other_pairs_Å": {"Mg–Mg": 2.97, "Li–Li": 3.03, "Li–Pu": 3.04, "Li–Mg": 3.06, "Mg–Pu": 3.12}, "lowest_mixture_of_other_formulas": [{"formula": "MgO", "space_group": "Fm-3m", "share_of_atoms": 0.5, "formation_energy_eV_per_atom": -2.973, "structure_is_from": "the Materials Project"}, {"formula": "Li2O", "space_group": "Fm-3m", "share_of_atoms": 0.25, "formation_energy_eV_per_atom": -1.982, "structure_is_from": "the Materials Project"}, {"formula": "PuO2", "space_group": "Fm-3m", "share_of_atoms": 0.25, "formation_energy_eV_per_atom": -3.581, "structure_is_from": "the Materials Project"}], "energy_above_that_mixture_meV_per_atom": 62}, "structure": {"cell": {"a": 5.274, "b": 9.161, "c": 5.378, "beta": 108.41}, "sites": [["Li", "4g", 0, 0.1654, 0], ["Mg", "2c", 0, 0, 0.5], ["Mg", "4h", 0, 0.3249, 0.5], ["Pu", "2b", 0, 0.5, 0], ["O", "4i", 0.2592, 0, 0.2679], ["O", "8j", 0.2433, 0.1653, 0.7314]], "relaxed_in": "r²SCAN", "before_relaxation": {"source": "a calculated one from the Alexandria database", "space_group": "C2/m", "cell": {"a": 5.33, "b": 9.267, "c": 5.394, "beta": 108.61}, "sites": [["Li", "4g", 0, 0.1655, 0], ["Mg", "2c", 0, 0, 0.5], ["Mg", "4h", 0, 0.3251, 0.5], ["Pu", "2b", 0, 0.5, 0], ["O", "4i", 0.2595, 0, 0.2642], ["O", "8j", 0.2447, 0.1647, 0.7328]]}}, "notes_on_the_results": {"notes": ["Another state ties with parallel spins, which are shown by convention.", "The lowest orders that were compared lie within 1 meV per magnetic atom of each other, so in this method the crystal would order only below about 10 K, if at all, unless other pairs of spins couple more strongly.", "Through its 6 O, Li shares edges with 3 Li, 6 Mg and 3 Pu, and corners with 6 Mg. Through its 6 O, each Mg shares edges with 4 Li, 6 Mg and 2 Pu, and corners with 4 Li and 2 Pu. Through its 6 O, Pu shares edges with 6 Li and 6 Mg, and corners with 6 Mg.", "The magnetic order is undecided, since the lowest states are too close to rank with confidence.", "The gap depends on the order: in r²SCAN and on the same k-points, another state, with opposed spins and no net moment, has a gap that is 0.06 eV wider.", "The band gap is indirect, from Γ to the zone-boundary point k = (0, 0, 0.5). Both edges of the gap belong to the majority spin. The least direct gap within one spin lies at the zone-boundary point k = (0, 1, 0.5). r²SCAN puts the filled 5f levels of plutonium too high and the empty ones too low, so the real gap may be much wider than r²SCAN's, as it was by 1.5 to 2 eV in our tests of three dioxides. Here k is in the reciprocal axes of the conventional cell."]}, "run_times": {"relaxation_and_ground_state": ["The learned potential PET-OMat, first guess at the structure, which DFT may not use (12 atoms): 7 s on 4 vCPUs (AMD EPYC).", "r²SCAN single point, 7 runs (spin-polarised): from 34 s (12 atoms, 80 k-points, light settings) to 64 s (12 atoms, 80 k-points) on 4 vCPUs (Intel Xeon), summing to 5.1 min.", "r²SCAN single point, 4 runs (spin-polarised): from 12 s (24 atoms, 40 k-points, light settings) to 62 s (24 atoms, 144 k-points) on 16 vCPUs, summing to 2.5 min.", "r²SCAN relaxation (12 atoms, 80 k-points, spin-polarised, 6 steps): 67 s on 16 vCPUs (Intel Xeon).", "r²SCAN single point with band energies, 2 runs (12 atoms, 288 k-points, spin-polarised): 34 s (bands at 15 k-points) and 47 s (bands at 151 k-points) on 16 vCPUs (Intel Xeon).", "r²SCAN single point with band energies (12 atoms, 60 k-points, bands at 18 k-points, spin-polarised): 58 s on 4 vCPUs (Intel Xeon).", "r²SCAN+SOC single point with band energies (12 atoms, 60 k-points, bands at 18 k-points): 51 s on 16 vCPUs (Intel Xeon).", "Together these used 2.0 vCPU-hours."]}}